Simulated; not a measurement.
{"film": "amorphous In–Ga oxide (In:Ga = 1:1)", "defect": "an added water molecule", "series": "Water molecules in amorphous In–Ga oxide (In:Ga = 1:1), from site to site", "method": "Plane-wave PAW DFT in our DFT code, at the one k-point (¼, ¼, ¼) and at the film's own fixed lattice. r²SCAN found the structures, with the middle of a smooth cutoff at 330 eV in the searches and then at 540 eV. HSE06, DD-PBE0 and HISS are single points at those structures, at 510 eV. DD-PBE0 has 1/ε∞ = 0.275 of exact exchange, by the film's calculated ε∞, and HISS is a double range-separated hybrid. An even number of electrons was relaxed without spin, and then tested for a lower magnetic state in r²SCAN, but not in the hybrids. \"HSE06, relaxed\" is no single point, but has each structure converged again in HSE06. At each charge DFT relaxed starting structures about the site. Where a first round of those gave a form of the wanted sort, with an even number of electrons, a learned potential proposed more. The lowest form of that sort was taken, which needn't be the lowest in the cell. Where hops were searched, it then settled, step by step, into any lower minimum that it reaches with its charge kept, either over less than 0.2 eV or, if that minimum is no hop away, by a way no higher than its lowest hop. The film wasn't annealed about it. Only the neutral molecule was searched, whole or split into two hydroxyls. For those, each H in turn was also tried on every O within 6 Å of the chosen one, so they needn't be neighbours. The first starts lay within about 3.5 Å of the chosen O, and were followed wherever they relaxed to. No dispersion correction was added, which would lower a molecule's energy in the film. Its turning and rattling are treated as harmonic vibrations, which is crude in a wide void. A formation energy counts from the free molecule at rest. The edges are from a 2×2×2 mesh through Γ. Electrons that spread over more than a quarter of the atoms are the band's, and give no value. Atoms' charges and spins, lengths and harmonic wavenumbers are r²SCAN's, the last with all but the defect's own atoms held. A free energy adds the ideal gases, those atoms' modes and an O₂'s spin states, less the chosen O's three modes for each O of the film that those atoms include or replace, and no other change in the film's vibrations or edges. To see whether the glass itself had relaxed, each of r²SCAN's forms was undone and relaxed, which can miss a gain. A form one hop away wasn't, and may include one. It's the end of a hop that was recorded, and others may end lower. In, Ga and Zn count as bonded to O, F or N within 2.65, 2.35 and 2.5 Å, and to Cl within 0.35 more. Two anions are bonded within 2.1 Å, or 2.3 with Cl. A metal's count of O leaves out an added O₂. Its bond to O is broken or made if it passes that length by 0.15 Å on both sides. Coordinates are in Å from the middle of the defect's anions, or from the O that has most of a lone hole, as are a form's distances to the chosen site and to other forms. The film's change leaves out any atom that is added or taken out, with its bonds.", "film's_making": "The film is modelled by 8 cubic, periodic and stoichiometric cells of 180 atoms, with no surface and no hydrogen of their own. A learned potential cooled each from a melt, at 10 K/ps from 1,900 to 700 K, at no pressure. r²SCAN relaxed the cells to zero pressure, though a cube keeps a shear stress of about 1 GPa, and aged them: it put a vacancy (neutral, and +2) or a proton at each O, or a hydride beside each metal atom, relaxed, undid that and relaxed again, and kept any form that was over 0.04 eV lower with no O–O or metal–metal bond. A wider search can still find lower ones. A sputtered or ALD film isn't made so, and its structure may differ.", "known_errors": "At 30 sites of ten such defects in three compositions, r²SCAN's search was repeated with up to twice the starts and other random shakes. Of their 55 forms, 51 kept their energy within 0.05 eV. The other four differed by 0.3 to 0.5 eV (20 to 35% of r²SCAN's mean gap), two each way, so a search can miss a lower form. In cells four times as large, relaxed again in r²SCAN at the lower cutoff and with no new search, 55 formation energies moved by 0.13 eV, and 39 levels by 0.12 (root mean squares; both about 9% of that gap). Those of charged added O, of two holes and of two trapped electrons moved by up to 0.5. At the same structures, 16 r²SCAN levels differed in VASP by 0.04 eV, and 47 formation energies by 0.08 (root mean squares; 3 and 6% of that gap).", "lab_check": "No energy or level of this defect in an amorphous film was compared with a measurement, so those and their trends with composition are unchecked. In crystals, the enthalpies of making Zn(OH)₂, GaOOH and In(OH)₃ from their metals' oxides and water vapour were compared with measured ones, at 298 K and with r²SCAN's harmonic modes. HSE06's were 20% off (0.14 eV for each H₂O; a root mean square), within our bar of 0.2 eV, DD-PBE0's 19%, HISS's 18% and r²SCAN's 6%. HSE06's changes between metals were off by 97% of the measured changes (0.2 eV), which misses our bar of 50%, mostly as it binds GaOOH's water too weakly. The other hybrids' were about as far off, and r²SCAN's by 25%.", "cell": {"atoms": "In36 Ga36 O108", "side_Å": 13.2, "film's_density_g/cm³": 6.02}, "site": "cell 3, site 175, an O that was chosen beside its cell's widest void", "cell's_gap_eV": {"r²SCAN": 1.75, "HSE06": 2.8, "DD-PBE0": 3.75, "HISS": 3.79, "HSE06, relaxed": 2.83}, "charges": [{"charge": "0", "starting_structures": "179", "it_is": "two hydroxyls", "its_anions": [{"atom": "O", "its_metals_(and_how_many_O_each_has)": "In at 2.16 Å (6 O), In at 2.16 Å (6 O), Ga at 2.17 Å (5 O)", "Bader_charge_e": -1.31}, {"atom": "O", "its_metals_(and_how_many_O_each_has)": "Ga at 2.09 Å (5 O), In at 2.18 Å (6 O)", "Bader_charge_e": -1.27}], "hydrogen": [{"nearest_O_Å": 0.969, "next_O_Å": 2.09, "between_those_O_Å": 2.79, "nearest_O's_metals": "Ga at 2.09 Å (5 O), In at 2.18 Å (6 O)", "other_H_Å": 1.852, "Bader_charge_e": 0.61}, {"nearest_O_Å": 1.028, "next_O_Å": 1.47, "between_those_O_Å": 2.49, "nearest_O's_metals": "In at 2.16 Å (6 O), In at 2.16 Å (6 O), Ga at 2.17 Å (5 O)", "other_H_Å": 1.852, "Bader_charge_e": 0.64}], "from_the_chosen_site_Å": 2.56, "film's_change": {"furthest_move": "In by 0.81 Å", "move_over_0.5_Å": "3 In and 2 O", "bonds_broken": "3 In–O and 2 Ga–O", "bonds_made": "4 In–O"}, "atoms_within_3.5_Å_xyz": "H 0.19 0.08 -0.09; O 1.10 0.25 -0.54; O -1.10 -0.25 0.54; H -0.75 -0.41 1.43; O 1.10 0.18 2.20; In 1.27 -1.48 -1.81; In 0.89 2.23 -1.36; Ga -1.89 -2.00 -0.28; Ga 2.43 0.80 1.09; O -1.23 2.27 -1.12; O -0.28 -2.78 -0.93; In -2.77 1.07 0.05; O -0.30 -0.61 -3.01; O -2.79 -0.64 -1.29; O 2.29 2.49 0.31; O 0.37 -2.76 2.06", "its_own_atoms'_wavenumbers_cm⁻¹": [3688, 2523, 1290, 1235, 863, 650, 497, 466, 425, 352, 315, 258], "formation_energy_eV": {"r²SCAN": -1.03, "HSE06": -0.72, "DD-PBE0": -0.76, "HISS": -0.89, "HSE06, relaxed": -0.72}, "to_add_for_a_free_energy_eV": {"against": "0.01 bar of H₂O", "100 °C": 0.85}, "lowest_form_of_the_other_sort": {"it_is": "a whole molecule", "its_anions": [{"atom": "O", "its_metals_(and_how_many_O_each_has)": "In at 2.18 Å (6 O)", "Bader_charge_e": -1.27}], "hydrogen": [{"nearest_O_Å": 0.97, "next_O_Å": 2.11, "between_those_O_Å": 2.86, "nearest_O's_metals": "In at 2.18 Å (6 O)", "other_H_Å": 1.612, "Bader_charge_e": 0.62}, {"nearest_O_Å": 1.055, "next_O_Å": 1.44, "between_those_O_Å": 2.49, "nearest_O's_metals": "In at 2.18 Å (6 O)", "other_H_Å": 1.612, "Bader_charge_e": 0.64}], "from_the_chosen_site_Å": 2.54, "film's_change": {"furthest_move": "In by 0.77 Å", "move_over_0.5_Å": "3 In and 1 O", "bonds_broken": "3 In–O and 2 Ga–O", "bonds_made": "3 In–O"}, "atoms_within_3.5_Å_xyz": "O 0.00 0.00 0.00; H -0.06 -0.77 0.59; H 0.83 -0.19 -0.63; In -1.84 0.69 -0.93; O 2.02 -0.24 -1.44; O 2.21 -0.38 1.30; Ga 1.36 1.07 2.03; O -0.30 1.81 -2.14; O -0.23 0.52 2.80; O -1.10 -2.60 0.49; O -1.59 -1.08 -2.15; O -2.85 -0.16 0.73; O -1.64 2.60 0.07; Ga -1.01 -2.67 -1.38; O 1.31 2.81 1.23; Ga 3.38 0.26 0.03; In 1.84 1.66 -2.35", "its_own_atoms'_wavenumbers_cm⁻¹": [3673, 2085, 1658, 1178, 789, 622, 448, 276, 196], "formation_energy_eV": {"r²SCAN": -0.96, "HSE06": -0.65, "DD-PBE0": -0.69, "HISS": -0.83, "HSE06, relaxed": -0.64}, "to_add_for_a_free_energy_eV": {"against": "0.01 bar of H₂O", "100 °C": 0.83}}}], "two_hydroxyls_over_the_whole_molecule_eV": {"r²SCAN": -0.08, "HSE06": -0.07, "DD-PBE0": -0.07, "HISS": -0.05, "HSE06, relaxed": -0.08}, "note_on_the_runs": "A run of rough relaxations has up to four, with the time of all and the steps of the longest.", "run_times": ["rough r²SCAN relaxations of a search, in our DFT code, 48 runs (180 to 183 atoms): 263 to 2,539 s each on 4 vCPUs (AMD EPYC, Intel Xeon).", "relaxations with a learned potential, and not DFT (183 atoms): 8 s on one shared H100.", "r²SCAN relaxation and single point, in our DFT code, 2 runs (183 atoms): 398 to 771 s each on 8 vCPUs (AMD EPYC, Intel Xeon).", "single points in HSE06, DD-PBE0, HISS, with the search for lower states, in our DFT code, 2 runs (183 atoms): 51 to 53 s each on one H100.", "HSE06 relaxation and single point, in our DFT code, 2 runs (183 atoms): 26 to 31 s each on one H100.", "r²SCAN force constants by finite differences, in our DFT code, 3 runs (180 to 183 atoms): 582 to 2,671 s each on 8 vCPUs (Intel Xeon).", "the molecule H₂O in each method, with its modes, in our DFT code (3 atoms): 227 s on 8 vCPUs (AMD EPYC).", "rough r²SCAN relaxations of a search, in our DFT code (180 atoms): 62 s on 8 vCPUs (AMD EPYC).", "r²SCAN relaxation and single point, in our DFT code (180 atoms): 14 s on one H200.", "single points in HSE06, DD-PBE0, HISS, with the search for lower states, in our DFT code (180 atoms): 44 s on one H200.", "HSE06 relaxation and single point, in our DFT code (180 atoms): 23 s on one H200.", "single points in r²SCAN, HSE06, DD-PBE0, HISS, with the search for lower states, in our DFT code (180 atoms): 140 s on one H200.", "single points in HSE06, with the search for lower states, in our DFT code (180 atoms): 39 s on one H200."]}